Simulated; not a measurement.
{"material": "amorphous SiO₂/largely crystalline HfO₂ with an oxide layer of 75% Th and 25% Sr", "family": "dipole layers between amorphous silica and largely crystalline hafnia", "design": {"dopant": "Sr", "codopant": "Th", "share": 75}, "added_cations_1e14_per_cm2": {"Sr": 1.81, "Th": 5.44}, "method": "Learned potentials made this structure. NEP89 quenched the two films, and PET-MAD relaxed them, and then, with every mass set to 25 u, melted the middle of the stack at 5000 K, held it at 3200 K for 4.5 ps, cooled it to 1400 K in 9 ps and then to 100 K, and relaxed it. r²SCAN at 500 eV (PAW, Γ point, dipole correction) then relaxed it for up to 12 steps, towards 0.12 eV/Å. Atoms tagged 0 stayed where the potentials put them, and those tagged 2 moved as one body. The undoped stacks' and crystalline oxides' values were calculated beforehand in the DFT code, with the same PAW files. A threshold shift is the vacuum step of a blank, which is the same stack with a layer of HfO₂, less this stack's.", "check_against_measurements": "This method missed its check: for six elements, differences between mean shifts were 0.32 V off, where 0.25 was allowed and predicting no change gives 0.44. That supports a large change's direction, and not its size. The other quantities are unchecked. Measured with Sr alone, in other stacks: the most negative of five caps of unknown dose (Kirsch et al., Applied Physics Letters, 2008), whose shifts were 0.25 to 0.6 V in size (Sivasubramani et al., VLSI Symposium 2007). No measured shift was compared for Th.", "limits": "There is no silicon channel, gate metal or fixed charge, and the layer was put at the interface by hand. The potentials have no explicit long-range electrostatics. PET-MAD's energies favour large dipoles more than r²SCAN's do, so it probably exaggerates differences between layers. The slab's free faces can set its gap. The melt's height is fixed by an assumed volume for each oxide, which the added thickness mostly repeats.", "note": "This is one small glass. Its step scatters from glass to glass by 0.6 to 1.2 V, depending on the layer, so only the mean of many is a prediction. A state's shares are as the DFT code divides it among the atoms, and another division would give other shares.", "zero_of_the_shifts": "The blank only adds HfO₂ to HfO₂, which should shift nothing, yet its vacuum step lies 0.26 ± 0.05 V from that of the stack with no layer, for an unknown cause. So the zero of these shifts is unsure by about that much, and those from the blank were mostly more negative than the measured ones.", "threshold_shift_of_all_cells_V": {"mean": -0.555, "standard_error": 0.072, "cells": 128, "mean_from_the_stack_with_no_layer": -0.291}, "r2SCAN": {"vacuum_step_hafnia_less_silica_eV": 0.269, "slab_gap_eV": 3.868, "highest_filled_state_shares": {"O": 0.94, "Si": 0.0, "Hf": 0.02, "Sr": 0.0, "Th": 0.03}, "lowest_empty_state_shares": {"O": 0.68, "Si": 0.25, "Hf": 0.01, "Sr": 0.01, "Th": 0.05}, "threshold_shift_V": -2.197, "largest_force_left_eV_per_angstrom": 0.096, "dopants": {"Sr": {"effective_coordination_number": 5.53, "oxygen_bond_angstrom": 2.566, "share_of_its_oxygens_on_Si": 0.6, "share_of_its_oxygens_on_Hf": 0.4}, "Th": {"effective_coordination_number": 5.58, "oxygen_bond_angstrom": 2.335, "share_of_its_oxygens_on_Si": 0.37, "share_of_its_oxygens_on_Hf": 0.48}}, "Si_O_Si_bridges": 43, "oxygens_on_one_Si": 10, "O_O_bonds": 0}, "structure_from_the_learned_potentials": {"cell_angstrom": [10.5, 10.5, 29.0], "elements": "O O O O Si O O Si Si Si O O Si O O O O Si Si O O O O O Si Si O Si O O O O O Si Si Si O Si Si Si Si O O O O O O Si O O O O O O O O O O Si Si Si O O Si O O Si O O O Si O O O O O Hf O O Hf O O O O Hf O O O O O O O Hf O Hf O Hf O O Hf O O Hf Hf Hf Hf O Hf Hf O O Hf O O Hf O O O O O O Hf Hf O Hf O O O O O Hf Hf Hf O O Hf O Hf O O Hf O O O O O O O Sr Th O Th Th O O O O Th Th O O O O Sr Th O", "tags": "1011010000011000100100010110010101111111100011011001010111101110100100012111122221221221111122111222111211122112121221212111211212122222122112221111111111111111111111", "positions_angstrom": [[3.132, 8.838, 12.318], [8.428, 9.501, 7.225], [1.308, 2.62, 9.367], [8.549, 5.62, 13.26], [6.46, 1.243, 5.748], [9.003, 7.83, 11.729], [7.334, 5.438, 5.465], [0.918, 10.482, 6.262], [5.293, 10.36, 7.993], [8.407, 6.592, 5.924], [3.147, 2.494, 5.831], [7.374, 7.942, 13.826], [8.729, 9.112, 10.703], [2.041, 4.934, 5.802], [6.105, 4.55, 7.715], [6.341, 0.931, 7.341], [5.304, 0.067, 9.6], [0.314, 2.493, 8.075], [7.405, 8.448, 7.92], [2.037, 9.365, 9.907], [0.814, 1.424, 6.985], [8.409, 8.034, 5.093], [5.873, 8.886, 7.532], [4.78, 5.28, 9.886], [0.693, 5.272, 6.669], [4.745, 1.363, 10.437], [7.848, 2.979, 12.735], [3.574, 0.929, 5.876], [9.287, 2.164, 8.468], [4.754, 2.655, 9.473], [3.861, 0.274, 7.352], [5.801, 1.795, 11.617], [2.281, 0.068, 5.364], [0.672, 9.028, 9.076], [2.383, 9.973, 11.395], [8.429, 4.108, 13.898], [4.485, 6.693, 12.202], [0.267, 5.945, 9.27], [8.866, 3.467, 9.522], [8.742, 7.271, 13.272], [3.44, 7.492, 13.244], [7.872, 6.982, 7.416], [10.147, 10.115, 5.314], [5.003, 0.852, 5.078], [8.225, 10.305, 11.687], [0.115, 7.53, 9.55], [0.218, 3.897, 7.334], [6.717, 3.161, 11.608], [4.454, 8.005, 14.399], [9.927, 5.966, 5.898], [1.153, 6.205, 7.897], [3.468, 0.718, 11.198], [7.592, 0.254, 5.088], [1.084, 10.481, 12.153], [3.555, 4.084, 7.842], [7.367, 3.334, 10.096], [3.397, 4.314, 12.002], [5.986, 4.53, 12.012], [0.962, 3.488, 10.724], [6.264, 4.364, 6.083], [4.584, 5.219, 11.51], [9.95, 9.824, 9.822], [9.345, 5.028, 9.146], [4.898, 4.13, 8.756], [9.812, 3.164, 10.823], [6.743, 2.852, 5.634], [3.355, 4.049, 6.216], [1.1, 5.087, 10.387], [0.94, 9.397, 7.466], [4.732, 4.597, 5.528], [8.635, 9.6, 5.615], [7.634, 8.597, 9.552], [4.641, 9.616, 22.106], [6.386, 1.044, 19.931], [7.509, 9.648, 18.782], [1.037, 4.528, 19.814], [7.563, 4.4, 18.825], [7.41, 0.87, 23.866], [2.112, 9.614, 21.9], [0.87, 2.616, 23.488], [7.41, 7.872, 23.878], [6.342, 5.856, 18.08], [7.41, 4.365, 23.872], [4.967, 4.37, 23.914], [2.756, 8.164, 18.58], [4.967, 7.864, 23.917], [4.646, 2.618, 22.101], [6.293, 7.72, 19.921], [9.008, 2.923, 18.333], [3.697, 4.296, 20.242], [3.936, 0.564, 16.183], [2.262, 4.927, 16.41], [6.115, 2.617, 23.495], [9.889, 9.616, 22.109], [4.619, 9.24, 16.127], [4.492, 3.84, 14.826], [4.933, 2.582, 19.784], [4.968, 0.869, 23.917], [7.361, 6.125, 21.917], [6.114, 9.616, 23.498], [9.07, 4.356, 20.331], [3.83, 7.906, 20.328], [7.81, 1.182, 18.484], [0.865, 6.117, 23.491], [10.45, 2.787, 19.809], [9.959, 9.599, 18.991], [1.36, 9.502, 19.004], [3.527, 7.866, 22.386], [6.11, 6.117, 23.498], [1.611, 2.298, 15.024], [3.637, 6.161, 18.435], [8.774, 7.868, 22.399], [3.99, 0.817, 20.296], [7.36, 9.618, 21.913], [5.015, 6.086, 19.854], [4.644, 6.118, 22.098], [10.222, 4.37, 23.919], [9.426, 0.904, 20.073], [2.163, 7.87, 23.864], [9.337, 8.331, 17.329], [9.89, 6.12, 22.105], [10.268, 6.127, 19.848], [5.493, 9.702, 20.01], [4.573, 9.304, 18.244], [3.53, 4.368, 22.383], [8.855, 5.971, 18.429], [10.198, 4.877, 16.129], [2.117, 2.619, 21.9], [9.289, 7.933, 20.14], [2.164, 4.363, 23.857], [2.539, 4.357, 18.333], [3.532, 0.867, 22.383], [8.778, 4.369, 22.398], [10.223, 0.868, 23.917], [9.893, 2.62, 22.105], [0.869, 9.614, 23.49], [6.522, 8.152, 16.608], [8.78, 0.868, 22.395], [2.163, 0.864, 23.854], [9.876, 3.381, 13.997], [7.548, 7.614, 18.316], [2.114, 6.123, 21.904], [10.221, 7.865, 23.922], [7.366, 2.622, 21.911], [3.953, 2.953, 18.02], [1.138, 2.638, 18.209], [9.84, 7.709, 14.397], [1.064, 6.831, 18.467], [5.92, 9.468, 12.619], [2.422, 4.065, 14.072], [2.268, 6.566, 13.846], [9.953, 1.36, 12.644], [10.34, 2.525, 16.236], [6.446, 2.817, 18.154], [9.48, 0.692, 14.638], [7.244, 1.008, 16.598], [7.436, 4.018, 15.149], [8.186, 9.614, 15.627], [5.312, 2.178, 16.056], [2.776, 8.216, 16.564], [1.362, 2.853, 12.119], [6.166, 4.353, 20.214], [9.584, 0.427, 17.472], [5.97, 6.015, 15.274], [0.719, 6.723, 16.082], [6.01, 10.238, 14.831]]}, "structure_after_r2SCAN": {"cell_angstrom": [10.5, 10.5, 29.0], "elements": "O O O O Si O O Si Si Si O O Si O O O O Si Si O O O O O Si Si O Si O O O O O Si Si Si O Si Si Si Si O O O O O O Si O O O O O O O O O O Si Si Si O O Si O O Si O O O Si O O O O O Hf O O Hf O O O O Hf O O O O O O O Hf O Hf O Hf O O Hf O O Hf Hf Hf Hf O Hf Hf O O Hf O O Hf O O O O O O Hf Hf O Hf O O O O O Hf Hf Hf O O Hf O Hf O O Hf O O O O O O O Sr Th O Th Th O O O O Th Th O O O O Sr Th O", "tags": "1011010000011000100100010110010101111111100011011001010111101110100100012111122221221221111122111222111211122112121221212111211212122222122112221111111111111111111111", "positions_angstrom": [[3.257, 8.894, 12.187], [8.428, 9.501, 7.225], [1.335, 2.633, 9.336], [8.749, 5.59, 13.067], [6.46, 1.243, 5.748], [9.072, 7.83, 11.612], [7.334, 5.438, 5.465], [0.918, 10.482, 6.262], [5.293, 10.36, 7.993], [8.407, 6.592, 5.924], [3.147, 2.494, 5.831], [7.379, 7.787, 13.657], [8.768, 9.133, 10.653], [2.041, 4.934, 5.802], [6.105, 4.55, 7.715], [6.341, 0.931, 7.341], [5.322, 0.074, 9.598], [0.314, 2.493, 8.075], [7.405, 8.448, 7.92], [2.081, 9.393, 9.844], [0.814, 1.424, 6.985], [8.409, 8.034, 5.093], [5.873, 8.886, 7.532], [4.829, 5.33, 9.822], [0.693, 5.272, 6.669], [4.768, 1.386, 10.425], [7.888, 2.999, 12.688], [3.574, 0.929, 5.876], [9.287, 2.164, 8.468], [4.78, 2.659, 9.444], [3.861, 0.274, 7.352], [5.824, 1.823, 11.596], [2.281, 0.068, 5.364], [0.697, 9.048, 9.067], [2.431, 10.005, 11.33], [8.554, 4.141, 13.806], [4.53, 6.724, 12.104], [0.264, 5.974, 9.268], [8.881, 3.501, 9.5], [8.803, 7.241, 13.137], [3.507, 7.556, 13.134], [7.872, 6.982, 7.416], [10.147, 10.115, 5.314], [5.003, 0.852, 5.078], [8.266, 10.306, 11.65], [0.14, 7.56, 9.526], [0.218, 3.897, 7.334], [6.749, 3.183, 11.578], [4.548, 8.06, 14.256], [9.927, 5.966, 5.898], [1.153, 6.205, 7.897], [3.45, 0.792, 11.126], [7.592, 0.254, 5.088], [1.121, 10.429, 12.099], [3.555, 4.084, 7.842], [7.387, 3.34, 10.061], [3.406, 4.346, 11.847], [6.016, 4.554, 11.956], [1.011, 3.524, 10.687], [6.264, 4.364, 6.083], [4.626, 5.246, 11.441], [9.971, 9.865, 9.772], [9.344, 5.068, 9.119], [4.898, 4.13, 8.756], [9.852, 3.226, 10.78], [6.743, 2.852, 5.634], [3.355, 4.049, 6.216], [1.118, 5.125, 10.366], [0.94, 9.397, 7.466], [4.732, 4.597, 5.528], [8.635, 9.6, 5.615], [7.637, 8.616, 9.539], [4.828, 9.807, 21.856], [6.557, 1.226, 19.715], [7.676, 9.814, 18.59], [1.209, 4.711, 19.571], [7.754, 4.568, 18.598], [7.597, 1.061, 23.616], [2.299, 9.805, 21.65], [1.057, 2.807, 23.238], [7.597, 8.063, 23.627], [6.531, 6.028, 17.86], [7.597, 4.556, 23.622], [5.154, 4.561, 23.664], [2.918, 8.366, 18.35], [5.154, 8.055, 23.667], [4.832, 2.809, 21.851], [6.464, 7.892, 19.703], [9.201, 3.08, 18.112], [3.877, 4.48, 19.996], [4.161, 0.733, 15.873], [2.359, 5.102, 16.239], [6.302, 2.808, 23.245], [10.076, 9.807, 21.859], [4.764, 9.401, 15.918], [4.572, 4.045, 14.645], [5.121, 2.756, 19.561], [5.155, 1.06, 23.667], [7.548, 6.316, 21.667], [6.301, 9.807, 23.248], [9.251, 4.536, 20.092], [4.005, 8.094, 20.08], [7.964, 1.34, 18.258], [1.052, 6.308, 23.241], [10.636, 2.958, 19.616], [10.12, 9.783, 18.801], [1.514, 9.699, 18.77], [3.714, 8.057, 22.136], [6.296, 6.308, 23.248], [1.817, 2.394, 14.933], [3.813, 6.342, 18.186], [8.961, 8.059, 22.149], [4.154, 1.022, 20.045], [7.547, 9.809, 21.663], [5.192, 6.268, 19.606], [4.831, 6.31, 21.848], [10.409, 4.561, 23.669], [9.591, 1.084, 19.863], [2.35, 8.061, 23.614], [9.491, 8.5, 17.108], [10.077, 6.311, 21.855], [10.45, 6.301, 19.632], [5.68, 9.872, 19.774], [4.738, 9.499, 18.013], [3.717, 4.559, 22.133], [9.069, 6.128, 18.178], [10.341, 5.0, 15.766], [2.304, 2.81, 21.65], [9.436, 8.099, 19.9], [2.35, 4.554, 23.607], [2.727, 4.522, 18.12], [3.719, 1.058, 22.133], [8.965, 4.56, 22.148], [10.41, 1.059, 23.667], [10.08, 2.811, 21.855], [1.056, 9.805, 23.24], [6.672, 8.313, 16.443], [8.967, 1.059, 22.145], [2.35, 1.056, 23.604], [9.96, 3.342, 13.862], [7.743, 7.777, 18.129], [2.301, 6.314, 21.654], [10.408, 8.056, 23.671], [7.552, 2.813, 21.661], [4.156, 3.143, 17.773], [1.339, 2.77, 18.042], [9.862, 7.803, 14.235], [1.235, 7.042, 18.276], [5.982, 9.33, 12.418], [2.465, 4.19, 13.966], [2.291, 6.679, 13.697], [10.018, 1.373, 12.526], [10.53, 2.564, 16.107], [6.638, 2.988, 17.931], [9.665, 0.75, 14.521], [7.313, 1.083, 16.402], [7.533, 4.108, 15.04], [8.273, 9.692, 15.394], [5.49, 2.403, 15.857], [2.914, 8.423, 16.353], [1.411, 2.848, 12.052], [6.356, 4.54, 19.978], [9.734, 0.594, 17.275], [6.044, 6.15, 15.183], [0.779, 6.882, 15.934], [6.218, 10.223, 14.541]]}, "run_times": ["melt and quench of 2 cells with the learned potential PET-MAD, 64 runs (166 atoms): 2,112 to 5,669 s each on 4 vCPUs (AMD EPYC, Intel Xeon).", "r²SCAN relaxation, 128 runs (166 atoms): 172 to 1,540 s each on 16 vCPUs (AMD EPYC, Intel Xeon).", "HSE06 single point, 4 runs (166 atoms): 456 to 964 s each on 16 vCPUs (AMD EPYC, Intel Xeon)."]}